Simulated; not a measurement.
{"material": "HfO2 with Sn on 6.25% of the cation sites, as a (111) film at 0% biaxial strain", "wanted": "its permittivity, stiffness and piezoelectric constants", "series": ["HfO2 with 2 X on cation sites, in a cell of 32 formula units, as a (111) film at 0% strain: the element X changes", "Fluorite oxides with 2 Sn on cation sites, in a cell of 32 formula units, as a (111) film at 0% strain: the host changes", "HfO2 with 2 Sn on cation sites, in a cell of 32 formula units, as a (111) film: the strain changes"], "method": "Plane-wave PAW DFT in our DFT code, at 0 K, in a neutral periodic cell of 32 formula units, Hf30Sn2O64, with a smooth cutoff centred at 570 eV (510 in HSE06). Structures were searched with the learned potential PET-MAD, and relaxed on the forces of r²SCAN+rVV10. The cations are in one fixed quasi-random arrangement. The search for the tetragonal phase leans against forms in which Hf and Zr lose their eighth bond, so such a form can lie lower. The film is a bulk cell with no surfaces, whose plane is held at this strain from the same composition's stress-free polar phase (positive is tensile). It can stretch and shear out of that plane. The other phases are clamped to that plane, each in the lowest of the orientations that fit it best. One that wasn't found may last in an orientation that fits less well. Values in r²SCAN, PBEsol and LDA are each relaxed again in that functional, on its own lattice. Gaps are between the last filled and the first empty level on four k-points that include Γ, after a search for lower electronic states, and HSE06's are on the r²SCAN+rVV10 structures. Optical permittivities and Born charges are by perturbation theory, on k-points that our DFT code refines. The ions' harmonic response, the stiffness and the Berry phases are by finite differences on the k-point (¼, ¼, ¼).", "definitions": "Permittivities are relative and at fixed strain, stiffnesses are at fixed field, and piezoelectric constants are the proper ones. All are those of one domain, with no part from moving walls, hopping defects or a change of phase. Axes 1, 2 and 3 are x, y and z, which lie along or near each cell's a, b and c. In the polar phase a is the long axis, and c points along the polarisation as counted from the fluorite structure. The tetragonal phase has a cell like the fluorite's, and its fourfold axis is that of its largest shift, which is usually a. d33f is along the normal of the film, with the plane across it clamped. A mean is a third of the trace. Stiffnesses are the slopes of the stress in the strained state, and C13 is that of σ3. The effective polar frequency is that at which one vibration with all the Born charges' strength would give the ions' part of the permittivity. The shifts are means along axis 3, for a field or a strain along it, and linearity is tested only there. Coordinations are Hoppe's effective ones.", "known_errors": ["Mean errors of r²SCAN+rVV10 against measurements at room temperature, with marks that were set beforehand: monoclinic and polar fluorites' static permittivity, 17% on 4 values (mark 25%); bulk yttria-stabilised zirconia's static permittivity, 21% on 4 values (mark 20%) and 44% on 1 change with doping, which misses; doped tetragonal and cubic films' static permittivity, 41% on 6 values (mark 25%), which misses; yttria-stabilised zirconia's optical permittivity, 9% on 1 value (mark 10%).", "For HfO2 and its alloys alone, the sizes were off by these amounts: static permittivity −31 to +145% (8 values).", "For ZrO2 and its alloys alone, the sizes were off by these amounts: static permittivity −11 to +27% (6 values); optical permittivity +9% (1 value).", "Laboratories differ by up to about half on these permittivities. Stiffnesses, piezoelectric constants, strained films and uncompensated vacancies weren't checked against measurements.", "Against denser k-meshes, in one or two doped cells, the semilocal permittivities, stiffnesses and e33 moved by 0.2% at most, and the shears' e by under 2%, but the one k-point splits tetragonal HfO2's two equal principal values by up to 6%.", "In 16 polar cells VASP, along our DFT code's patterns of shifts, differed on average by 2.9% in the ions' part of ε33, 3.7% in e33 and 0.6% in C33.", "In 3 doped hafnias, the standard deviation between two or three quasi-random arrangements was 0 to 2% in the monoclinic phase's mean static permittivity, 1 to 5% in the polar one's, 18 to 39% in the tetragonal one's and 7 to 43% in e33.", "In 5 doped zirconias, the standard deviation between two or three quasi-random arrangements was 0 to 1% in the monoclinic phase's mean static permittivity, 1 to 10% in the polar one's, 2 to 7% in the tetragonal one's and 3 to 32% in e33."], "doubts": ["Some of these results are doubtful; see the notes after them."], "phases": {"polar orthorhombic (Pca2₁)": {"mean_static_permittivity": {"r²SCAN+rVV10": 20.8, "r²SCAN": 21.7, "PBEsol": 22.2, "LDA": 20.9}, "static_permittivity_normal_to_the_film": {"r²SCAN+rVV10": 20.6, "r²SCAN": 21.3, "PBEsol": 21.9, "LDA": 20.8}, "static_permittivity_11_22_33": {"r²SCAN+rVV10": [18.4, 22.4, 21.7], "r²SCAN": [18.9, 23.4, 22.8], "PBEsol": [19.6, 24.2, 22.7], "LDA": [18.7, 22.9, 21.1]}, "mean_optical_permittivity": {"r²SCAN+rVV10": 4.73, "r²SCAN": 4.7, "PBEsol": 5.14, "LDA": 5.16}, "e33_C_per_m2": {"r²SCAN+rVV10": -1.63, "r²SCAN": -1.65, "PBEsol": -1.56, "LDA": -1.62}, "e31_C_per_m2": {"r²SCAN+rVV10": -1.99, "r²SCAN": -2.5, "PBEsol": -1.95, "LDA": -1.54}, "e32_C_per_m2": {"r²SCAN+rVV10": -1.56, "r²SCAN": -1.67, "PBEsol": -1.52, "LDA": -1.43}, "e15_C_per_m2": {"r²SCAN+rVV10": -0.32, "r²SCAN": -0.42, "PBEsol": -0.3, "LDA": -0.21}, "e24_C_per_m2": {"r²SCAN+rVV10": 0.55, "r²SCAN": 0.52, "PBEsol": 0.59, "LDA": 0.64}, "d33f_pm_per_V": {"r²SCAN+rVV10": -2.04, "r²SCAN": -2.5, "PBEsol": -2.0, "LDA": -1.58}, "C11_C22_C33_GPa": {"r²SCAN+rVV10": [381, 413, 401], "r²SCAN": [340, 408, 399], "PBEsol": [364, 393, 383], "LDA": [412, 414, 398]}, "C23_C13_C12_GPa": {"r²SCAN+rVV10": [130, 105, 147], "r²SCAN": [126, 88, 129], "PBEsol": [127, 105, 143], "LDA": [138, 125, 166]}, "C44_C55_C66_GPa": {"r²SCAN+rVV10": [99, 94, 139], "r²SCAN": [96, 85, 133], "PBEsol": [91, 87, 130], "LDA": [96, 97, 141]}, "gap_eV": {"r²SCAN+rVV10": 4.47, "r²SCAN": 4.46, "PBEsol": 3.76, "LDA": 3.82, "HSE06": 5.58}, "lattice_constants_A": {"r²SCAN+rVV10": [5.237, 5.013, 5.043], "r²SCAN": [5.257, 5.024, 5.059], "PBEsol": [5.236, 5.014, 5.043], "LDA": [5.188, 4.974, 4.998]}, "what_explains_them_in_r²SCAN+rVV10": {"volume_per_cation_site_A3": 33.1, "density_g_per_cm3": 10.372, "by_element": {"Sn": {"coordination": 6.6, "bond_A": 2.117, "bader_charge_e": 2.6, "mean_born_charge_e": 4.55, "shift_against_O_pm_per_MV_per_cm": 0.76, "shift_against_O_pm_per_percent_of_strain": -1.52}, "Hf": {"coordination": 6.8, "bond_A": 2.131, "bader_charge_e": 2.73, "mean_born_charge_e": 5.19, "shift_against_O_pm_per_MV_per_cm": 0.68, "shift_against_O_pm_per_percent_of_strain": -1.1}, "O": {"coordination": 3.4, "bond_A": 2.129, "bader_charge_e": -1.36, "mean_born_charge_e": -2.58}}, "mean_stress_in_the_plane_GPa": -0.2, "anions'_mean_polar_shift_A": 0.281, "effective_polar_frequency_per_cm": 310, "ions'_part_of_the_permittivity_33": {"linear": 17.1, "between fields of ±1 MV/cm": 17.1}, "with_the_ions_clamped": {"e33_C_per_m2": 0.6, "C33_GPa": 454}, "ions'_part_of_e33_C_per_m2": {"linear": -2.24, "between strains of ±0.5%": -2.24}}}, "tetragonal (P4₂/nmc)": {"orientation": "It has its fourfold axis at about 55° to the film's normal.", "mean_static_permittivity": {"r²SCAN+rVV10": 56.4, "r²SCAN": 53.4, "PBEsol": 65.6, "LDA": 59.3}, "static_permittivity_normal_to_the_film": {"r²SCAN+rVV10": 60.2, "r²SCAN": 49.8, "PBEsol": 73.9, "LDA": 65.0}, "static_permittivity's_principal_values": {"r²SCAN+rVV10": [17.1, 71.3, 80.7], "r²SCAN": [17.2, 63.5, 79.4], "PBEsol": [18.4, 78.4, 100.1], "LDA": [18.4, 70.9, 88.6]}, "mean_optical_permittivity": {"r²SCAN+rVV10": 4.71, "r²SCAN": 4.68, "PBEsol": 5.13, "LDA": 5.17}, "gap_eV": {"r²SCAN+rVV10": 4.82, "r²SCAN": 4.84, "PBEsol": 4.11, "LDA": 4.11, "HSE06": 5.94}, "lattice_constants_A": {"r²SCAN+rVV10": [5.21, 5.058, 5.065], "r²SCAN": [5.235, 5.07, 5.077], "PBEsol": [5.202, 5.058, 5.066], "LDA": [5.135, 5.012, 5.022]}, "share_of_Hf_and_Zr_with_eight_bonds_of_those_that_vacancies_allow": {"r²SCAN+rVV10": 0.77, "r²SCAN": 0.63, "PBEsol": 0.77, "LDA": 0.83}, "what_explains_them_in_r²SCAN+rVV10": {"angles_deg": [89.3, 90.1, 89.8], "volume_per_cation_site_A3": 33.37, "density_g_per_cm3": 10.289, "by_element": {"Sn": {"coordination": 5.7, "bond_A": 2.059, "bader_charge_e": 2.59, "mean_born_charge_e": 4.36, "shift_against_O_pm_per_MV_per_cm": 1.67}, "Hf": {"coordination": 6.4, "bond_A": 2.126, "bader_charge_e": 2.74, "mean_born_charge_e": 5.22, "shift_against_O_pm_per_MV_per_cm": 3.18}, "O": {"coordination": 3.2, "bond_A": 2.123, "bader_charge_e": -1.36, "mean_born_charge_e": -2.58}}, "mean_stress_in_the_plane_GPa": 0.7, "anions'_mean_tetragonal_shift_along_a_b_c_A": [0.3, 0.0, 0.02], "effective_polar_frequency_per_cm": 172, "ions'_part_of_the_permittivity_33": {"linear": 69.7, "between fields of ±1 MV/cm": 71.5}}}, "monoclinic (P2₁/c)": {"orientation": "It has its long axis (when stress-free) at about 55° to the film's normal, its twofold axis at about 55° to the film's normal and the normal within its acute angle.", "mean_static_permittivity": {"r²SCAN+rVV10": 24.4, "r²SCAN": 25.3, "PBEsol": 24.7, "LDA": 22.6}, "static_permittivity_normal_to_the_film": {"r²SCAN+rVV10": 19.9, "r²SCAN": 20.3, "PBEsol": 20.7, "LDA": 19.7}, "static_permittivity's_principal_values": {"r²SCAN+rVV10": [14.8, 22.0, 36.3], "r²SCAN": [15.1, 22.8, 37.9], "PBEsol": [15.6, 22.7, 35.6], "LDA": [15.0, 21.2, 31.7]}, "mean_optical_permittivity": {"r²SCAN+rVV10": 4.54, "r²SCAN": 4.51, "PBEsol": 4.93, "LDA": 4.95}, "gap_eV": {"r²SCAN+rVV10": 4.69, "r²SCAN": 4.66, "PBEsol": 3.92, "LDA": 3.98, "HSE06": 5.79}, "lattice_constants_A": {"r²SCAN+rVV10": [5.042, 5.162, 5.391], "r²SCAN": [5.055, 5.174, 5.412], "PBEsol": [5.047, 5.162, 5.392], "LDA": [5.007, 5.122, 5.338]}, "what_explains_them_in_r²SCAN+rVV10": {"angles_deg": [84.8, 88.3, 90.5], "volume_per_cation_site_A3": 34.91, "density_g_per_cm3": 9.834, "by_element": {"Sn": {"coordination": 5.9, "bond_A": 2.07, "bader_charge_e": 2.6, "mean_born_charge_e": 4.41, "shift_against_O_pm_per_MV_per_cm": 0.41}, "Hf": {"coordination": 6.2, "bond_A": 2.112, "bader_charge_e": 2.73, "mean_born_charge_e": 5.19, "shift_against_O_pm_per_MV_per_cm": 0.51}, "O": {"coordination": 3.2, "bond_A": 2.113, "bader_charge_e": -1.36, "mean_born_charge_e": -2.57}}, "mean_stress_in_the_plane_GPa": 2.1, "effective_polar_frequency_per_cm": 276, "ions'_part_of_the_permittivity_33": {"linear": 12.6, "between fields of ±1 MV/cm": 12.6}}}}, "r²SCAN+rVV10_structure_of_the_polar_phase": {"cell_A": [[10.475, -0.005, -0.005], [0.005, 10.026, -0.005], [0.005, -0.005, 10.086]], "fractional_positions": {"Sn": "0.9809 0.9934 0.9954; 0.7687 0.4937 0.7451", "Hf": "0.9835 0.9911 0.5009; 0.0156 0.7591 0.7504; 0.0172 0.7593 0.2501; 0.9829 0.4904 0.0007; 0.9855 0.4918 0.4986; 0.0167 0.2599 0.7495; 0.0160 0.2572 0.2502; 0.7644 0.9911 0.7496; 0.7672 0.9911 0.2497; 0.7341 0.7570 0.0004; 0.7331 0.7599 0.4994; 0.7669 0.4910 0.2513; 0.7329 0.2598 0.0001; 0.7342 0.2585 0.5003; 0.4845 0.9903 0.0004; 0.4835 0.9919 0.5003; 0.5152 0.7575 0.7495; 0.5166 0.7583 0.2504; 0.4839 0.4903 0.0009; 0.4836 0.4918 0.5007; 0.5156 0.2589 0.7515; 0.5167 0.2586 0.2511; 0.2663 0.9915 0.7514; 0.2664 0.9907 0.2502; 0.2339 0.7581 0.0016; 0.2337 0.7592 0.5009; 0.2659 0.4917 0.7508; 0.2662 0.4905 0.2500; 0.2340 0.2571 0.9998; 0.2341 0.2586 0.5001", "O": "0.8667 0.8560 0.8751; 0.8821 0.8542 0.6250; 0.8671 0.8542 0.3745; 0.8854 0.8559 0.1240; 0.9335 0.5893 0.8187; 0.8162 0.5898 0.5648; 0.9353 0.5884 0.3180; 0.8159 0.5889 0.0702; 0.8648 0.3562 0.8741; 0.8831 0.3561 0.6246; 0.8679 0.3538 0.3750; 0.8831 0.3541 0.1249; 0.9335 0.0903 0.8155; 0.8151 0.0886 0.5684; 0.9345 0.0884 0.3198; 0.8161 0.0891 0.0682; 0.6165 0.8921 0.8746; 0.6319 0.8961 0.6247; 0.6170 0.8957 0.3748; 0.6345 0.8938 0.1249; 0.6840 0.6593 0.8176; 0.5656 0.6617 0.5680; 0.6844 0.6610 0.3183; 0.5658 0.6602 0.0688; 0.6139 0.3922 0.8777; 0.6346 0.3965 0.6287; 0.6174 0.3949 0.3773; 0.6332 0.3951 0.1269; 0.6830 0.1594 0.8192; 0.5656 0.1630 0.5682; 0.6851 0.1611 0.3185; 0.5667 0.1597 0.0701; 0.3659 0.8545 0.8754; 0.3826 0.8552 0.6255; 0.3671 0.8547 0.3756; 0.3849 0.8545 0.1253; 0.4334 0.5889 0.8194; 0.3160 0.5897 0.5696; 0.4344 0.5885 0.3190; 0.3154 0.5881 0.0695; 0.3655 0.3547 0.8753; 0.3835 0.3555 0.6255; 0.3671 0.3549 0.3756; 0.3835 0.3537 0.1254; 0.4342 0.0886 0.8196; 0.3158 0.0893 0.5697; 0.4346 0.0892 0.3194; 0.3166 0.0881 0.0685; 0.1151 0.8966 0.8788; 0.1326 0.8955 0.6273; 0.1171 0.8951 0.3770; 0.1364 0.8914 0.1279; 0.1832 0.6624 0.8185; 0.0658 0.6614 0.5689; 0.1845 0.6601 0.3199; 0.0661 0.6590 0.0690; 0.1164 0.3955 0.8751; 0.1336 0.3957 0.6246; 0.1174 0.3944 0.3745; 0.1330 0.3920 0.1249; 0.1840 0.1615 0.8179; 0.0652 0.1619 0.5679; 0.1845 0.1604 0.3190; 0.0663 0.1582 0.0682"}}, "notes_on_the_results": {"doubts": ["In r²SCAN+rVV10, r²SCAN and PBEsol the tetragonal cell has distorted with the cell's own period, and only 63 to 77% of the Hf and Zr that could have eight bonds keep them. That can halve its permittivity.", "In r²SCAN+rVV10 and LDA the monoclinic cell lies 25 to 27% of the way from the pure phase to the polar phase or the tetragonal phase, so its permittivity can be far from an undistorted one's."]}, "run_times": ["one phase's search with PET-MAD, and its r²SCAN+rVV10 relaxations in our DFT code, 3 runs (96 atoms): 221 to 1,006 s each on 4 vCPUs (AMD EPYC).", "one phase's search with PET-MAD, and its r²SCAN+rVV10 relaxations in our DFT code, 3 runs (96 atoms): 183 to 696 s each on 8 vCPUs (AMD EPYC).", "one phase's r²SCAN+rVV10 relaxations in our DFT code as a clamped film, with starts and steps from PET-MAD, 3 runs (96 atoms): 338 to 712 s each on 8 vCPUs (AMD EPYC, Intel Xeon).", "r²SCAN+rVV10 relaxations and responses to fields and strains, for 3 phases, in our DFT code (96 atoms): 4,712 s on 16 vCPUs (Intel Xeon).", "the phases relaxed again in r²SCAN, in our DFT code, with steps from PET-MAD (96 atoms): 149 s on 8 vCPUs (Intel Xeon).", "r²SCAN relaxations and responses to fields and strains, for 3 phases, in our DFT code (96 atoms): 2,547 s on 16 vCPUs (AMD EPYC).", "the phases relaxed again in PBEsol, in our DFT code, with steps from PET-MAD (96 atoms): 274 s on 8 vCPUs (Intel Xeon).", "PBEsol relaxations and responses to fields and strains, for 3 phases, in our DFT code (96 atoms): 2,293 s on 16 vCPUs (Intel Xeon).", "the phases relaxed again in LDA, in our DFT code, with steps from PET-MAD (96 atoms): 339 s on 8 vCPUs (Intel Xeon).", "LDA relaxations and responses to fields and strains, for 3 phases, in our DFT code (96 atoms): 1,297 s on 16 vCPUs (AMD EPYC).", "HSE06 single points in our DFT code, with a search for lower electronic states (96 atoms): 30 s on one H100."]}